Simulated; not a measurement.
{"formula": "KNa3(SeO3)2", "space_group": "P-3", "property": "orbital make-up of the electronic states", "method": {"name": "r²SCAN, with Löwdin's projections of the states", "program": "our DFT code", "known_error": "In our tests on 61 crystals, our DFT code and VASP agreed within 0.05 eV on a centre and 1 point on a share nine times in ten, but another choice of orbitals often changes a share by 10 to 60% of itself, and typically moves a centre by 0.1 eV, or by 0.3 for an early metal's d and 0.7 for a metal's p."}, "notes": ["Our DFT code projects the states on free atoms' orbitals, made orthogonal by Löwdin's method, and our own script averages over energy, so counts and shares are approximate.", "A shell's centre is the mean energy of the middle 80% of its filled states, over all its element's atoms, and its marks are the means around their 10% and 90% points. Its count includes its share of the bonds, so a formally empty shell has one too.", "What a shell has below the lowest energy that is counted, as in the 2s bands of N, O and F, is left out, so its count can be short.", "Energies are from the valence-band top, and states are counted down to −12 eV, or −17 for K 3p. A shell may have gaps between its marks, so its centre is a mean and needn't be a level. Weight in a distant band can pull a mark far out, and the centre too.", "The shares of the highest filled and the lowest empty state are means over any states that are degenerate with them. Those within 0.3 eV can differ, since a flatter band nearby can outweigh that state.", "The rest of the states lies in shells that aren't named, such as most elements' outer s, or in no orbital, as between the atoms. Most metals' empty p shells aren't projected on, so their neighbours' counts and shares take in part of that weight.", "These states are calculated without spin–orbit coupling, which would split Se 4p.", "The remaining notes are on the crystal's structure and ground state.", "The gap in r²SCAN is typically 20 to 30% too narrow, by our tests."], "structure": {"cell": {"a": 5.666, "c": 6.77}, "sites": [["K", "1a", 0, 0, 0], ["Na", "1b", 0, 0, 0.5], ["Na", "2d", "1/3", "2/3", 0.3851], ["Se", "2d", "1/3", "2/3", 0.8172], ["O", "6g", 0.0851, 0.3796, 0.7084]], "relaxed_in": "r²SCAN", "starting_structure": "a calculated one, made by putting other elements into a structure from the Materials Project or the Crystallography Open Database and relaxing it with the learned potential PET-OMat"}, "values": {"filled_shells": {"K 3p": {"electrons_per_atom": 6.0, "centre_eV": -11.86, "lower_mark_eV": -11.9, "upper_mark_eV": -11.7}, "Se 4p": {"electrons_per_atom": 2.2, "centre_eV": -4.65, "lower_mark_eV": -5.9, "upper_mark_eV": -1.5}, "O 2p": {"electrons_per_atom": 5.0, "centre_eV": -2.2, "lower_mark_eV": -5.3, "upper_mark_eV": -0.6}}, "shares_within_0.3_eV_of_the_valence_band_top_percent": {"O 2p": 75, "Se 4p": 12, "the rest": 13}, "shares_within_0.3_eV_of_the_conduction_band_bottom_percent": {"Se 4p": 40, "O 2p": 25, "the rest": 35}, "shares_of_the_highest_filled_state_percent": {"O 2p": 78, "Se 4p": 10, "the rest": 12}, "shares_of_the_lowest_empty_state_percent": {"Se 4p": 39, "O 2p": 24, "the rest": 37}}, "ground_state": {"method": "r²SCAN", "program": "our DFT code", "energy_above_hull_meV_per_atom": 21, "magnetic_order": "none"}, "notes_on_the_results": {"notes": ["The highest energy at which K 3p holds most of the states is −11.72 eV, and the next band begins 1.30 eV above that."]}, "run_times": {"this_property": ["Our DFT code, r²SCAN single point with density of states (12 atoms, 100 k-points, 1,152-point k-mesh for the density of states): 15 s on 16 vCPUs (Intel Xeon)."]}}